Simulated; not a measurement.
{"formula": "Sb2Te2Se", "space_group": "R-3m", "property": "the elastic constants, and the bulk, shear and Young's moduli, in a hybrid", "method": {"name": "small strains in a hybrid, starting from the crystal as relaxed in HSEsol", "program": "dft", "run_in": "HSEsol", "as_run": ["The DFT code strained the relaxed crystal in HSEsol. Its stresses aren't corrected for its coarse k-mesh, since r²SCAN's gap is so narrow that a strain may close it."], "by_quantity": ["bulk modulus: HSEsol, Hill's mean"], "in_general": "The crystal is strained slightly along each independent direction, in the hybrid that relaxed it and its own magnetic order. Each cell's atoms are relaxed on a coarse k-mesh, and r²SCAN's change of stress on a fine one corrects for that, except in a magnetic or correlated insulator, or where a strain nearly closes r²SCAN's gap. The moduli are Hill's means at 0 K. The DFT code relaxes the crystal and each strained cell's atoms, and gives the stresses. Our own scripts combine them and fit the constants."}, "caution": "Some of these results are doubtful; see the notes after them.", "structure": {"cell": {"a": 4.162, "c": 29.976}, "sites": [["Sb", "6c", 0, 0, 0.3923], ["Te", "6c", 0, 0, 0.2173], ["Se", "3a", 0, 0, 0]], "relaxed_in": "HSEsol", "starting_structure": "a measured one from the Crystallography Open Database"}, "values": {"bulk_modulus_in_GPa": 35, "shear_modulus_in_GPa": 17, "Young's_modulus_in_GPa": 43}, "notes_on_the_results": {"notes": ["The DFT code strained the relaxed crystal in HSEsol. Its stresses aren't corrected for its coarse k-mesh, since r²SCAN's gap is so narrow that a strain may close it.", "Elastic constants in GPa (atoms relaxed under strains of about 1%, x along a and y in the plane of a and b): C₁₁ = 84.1, C₁₂ = 25.1, C₁₃ = 21.0, C₃₃ = 39.4, C₄₄ = 10.1, C₁₄ = −4.7.", "A polycrystal, by Hill's mean: bulk modulus 35.4 GPa, shear modulus 16.7 GPa, Young's modulus 43.3 GPa, Poisson's ratio 0.30. The crystal is so anisotropic that the mean is only a rough guide, since Reuss's and Voigt's bounds put the shear modulus between 14.1 and 19.3 GPa."]}, "run_times": {"this_calculation": ["r²SCAN relaxation in a fixed cell for the elastic constants, 5 runs (5 atoms, 16×16×16 k-mesh): from 44 s (5 steps) to 2.3 min (6 steps) on 16 vCPUs (AMD EPYC), summing to 8.8 min.", "HSEsol relaxation in a fixed cell for the elastic constants, 5 runs (5 atoms, 64 k-points): from 87 s (4 steps) to 2.8 min (5 steps) on 16 vCPUs (AMD EPYC), summing to 12 min.", "Together these used 5.4 vCPU-hours."]}}